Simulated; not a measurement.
{"formula": "Ca2Au4InGa3", "space_group": "P-4m2", "property": "electric field gradients and quadrupole couplings", "method": {"name": "r²SCAN", "program": "dft", "known_error": "These runs use's own PAW data, which differ from the ground state's."}, "notes": ["The gradients are for atoms at rest. Vzz is the tensor's principal value of largest size. A coupling is the size of eQVzz/h, for the isotope's tabulated quadrupole moment Q (Stone, IAEA, INDC(NDS)-0833, 2021). A site's number counts its element's sites in the structure's order.", "Spin–orbit coupling is left out, which can move the gradients at and beside Au and In. In our tests it moved some heavy elements' by next to nothing, and Bi's in Bi₂Se₃ by over half."], "caution": "Some of these results are doubtful; see the notes after them.", "structure": {"cell": {"a": 4.383, "c": 10.978}, "sites": [["Ca", "2g", 0, 0.5, 0.2401], ["Au", "1a", 0, 0, 0], ["Au", "1b", 0.5, 0.5, 0], ["Au", "2g", 0, 0.5, 0.6481], ["In", "1c", 0.5, 0.5, 0.5], ["Ga", "1d", 0, 0, 0.5], ["Ga", "2g", 0, 0.5, 0.8747]], "relaxed_in": "r²SCAN", "starting_structure": "a calculated one from the Alexandria database"}, "values": {"sites": {"Ca": {"Vzz_1e21_V_per_m2": 0.88, "asymmetry": 0.1, "isotope": "43Ca", "quadrupole_coupling_size_MHz": 0.869, "highest_NQR_line_MHz": 0.186}, "Au1": {"Vzz_1e21_V_per_m2": 4.93, "asymmetry": 0.0, "Vzz_axis": "along c", "isotope": "197Au", "quadrupole_coupling_size_MHz": 65.3, "highest_NQR_line_MHz": 32.6}, "Au2": {"Vzz_1e21_V_per_m2": 5.03, "asymmetry": 0.0, "Vzz_axis": "along c", "isotope": "197Au", "quadrupole_coupling_size_MHz": 66.6, "highest_NQR_line_MHz": 33.3}, "Au3": {"Vzz_1e21_V_per_m2": -6.53, "asymmetry": 0.11, "Vzz_axis": "along c (towards a neighbouring Ga)", "isotope": "197Au", "quadrupole_coupling_size_MHz": 86.4, "highest_NQR_line_MHz": 43.3}, "In": {"Vzz_1e21_V_per_m2": -6.05, "asymmetry": 0.0, "isotope": "115In", "quadrupole_coupling_size_MHz": 113, "highest_NQR_line_MHz": 18.8}, "Ga1": {"Vzz_1e21_V_per_m2": -2.29, "asymmetry": 0.0, "isotope": "69Ga", "quadrupole_coupling_size_MHz": 9.49, "highest_NQR_line_MHz": 4.74}, "Ga2": {"Vzz_1e21_V_per_m2": -1.96, "asymmetry": 0.06, "isotope": "69Ga", "quadrupole_coupling_size_MHz": 8.12, "highest_NQR_line_MHz": 4.06}}}, "ground_state": {"method": "r²SCAN", "program": "dft", "energy_above_hull_meV_per_atom": 8, "magnetic_order": "none"}, "notes_on_the_results": {"notes": ["At Au1, a coarser mesh of k-points changes the gradient by 5%.", "By Löwdin's projections in the DFT code, Au1's d orbitals hold 9.61 electrons, and dxy + dx²−y² − (dxz + dyz)/2 − dz² is 0.00, with z along the axis of Vzz; Au2's d orbitals hold 9.61 electrons, and dxy + dx²−y² − (dxz + dyz)/2 − dz² is 0.00, with z along the axis of Vzz; Au3's d orbitals hold 9.60 electrons, and dxy + dx²−y² − (dxz + dyz)/2 − dz² is +0.02, with z along the axis of Vzz. These counts move charge from anions to cations, so they compare only between sites with like neighbours, and to about 0.03 electron. A positive imbalance makes Vzz more positive, but uneven p orbitals, which aren't counted, often outweigh it.", "The gradient at Au1, Au2 and Au3 is less sure than the known error says. Those of linear gold(I) were 11 to 38% too small, and those of square-planar gold(III) up to 1.9 mm/s off, most of all where the measured one is near zero.", "At Ca, In, Ga1 and Ga2, a coarser mesh of k-points may change the gradient by up to a quarter, or by 0.04 × 10²¹ V/m² where it is small."]}, "run_times": {"this_property": ["r²SCAN single point with electric field gradients (10 atoms, 1,960 k-points): 3.6 min on 4 vCPUs (Intel Xeon).", "r²SCAN single point with electric field gradients on a coarser k-mesh as a check (10 atoms, 864 k-points): 70 s on 4 vCPUs (Intel Xeon).", "r²SCAN single point (10 atoms, 384 k-points): 41 s on 4 vCPUs (AMD EPYC).", "Together these used 22 vCPU-minutes."]}}